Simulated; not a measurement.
{"formula": "BaPdS2", "space_group": "Cmcm", "property": "shifts of the vibrations at Γ with pressure", "method": {"name": "harmonic modes at Γ, from force constants by displacements in r²SCAN+rVV10, in cells with 1% less and more volume, with the shape and atoms relaxed", "program": "The DFT code, with our own scripts for the modes and their slopes", "known_error": "In our tests on 14 insulators without moments, half of 62 measured slopes, all under 10 cm⁻¹ per GPa, were met within 0.4, and nine in ten within 1.1."}, "notes": ["A Grüneisen parameter is −d ln ν/d ln V, and a slope is that times the frequency over the bulk modulus, both at zero pressure and 0 K.", "In our tests, two codes' Grüneisen parameters differed by up to 0.15 for lines above 170 cm⁻¹, and mostly by up to 0.4 for those from 90 to 150, and none under 90 was compared. For a line near 90 cm⁻¹ that pressure softens fast, they were −5.9 and −4.4.", "Polar modes are taken at their transverse frequencies."], "caution": "The crystal's structure or ground state is in some doubt; see the notes after the results.", "values": {"highest_mode_slope_cm-1_per_GPa": 4.7, "highest_mode_gruneisen_parameter": 0.67, "least_gruneisen_parameter_of_modes_from_50_cm-1": -0.1, "modes": [{"frequency_cm-1": 57, "symmetry": "B1g", "allowed_in": "Raman", "gruneisen_parameter": 1.9, "slope_cm-1_per_GPa": 2.2, "kinetic_energy_and_motion": "Ba 89%"}, {"frequency_cm-1": 58, "symmetry": "B1u", "allowed_in": "infrared", "gruneisen_parameter": 5.2, "slope_cm-1_per_GPa": 6.2, "kinetic_energy_and_motion": "Ba 54%, Pd 35%"}, {"frequency_cm-1": 60, "symmetry": "B3u", "allowed_in": "infrared", "gruneisen_parameter": 3.0, "slope_cm-1_per_GPa": 3.6, "kinetic_energy_and_motion": "Ba 47%, Pd 28%, S 24%"}, {"frequency_cm-1": 64, "symmetry": "B3g", "allowed_in": "Raman", "gruneisen_parameter": 2.7, "slope_cm-1_per_GPa": 3.6, "kinetic_energy_and_motion": "Ba 100%"}, {"frequency_cm-1": 84, "symmetry": "Ag", "allowed_in": "Raman", "gruneisen_parameter": 0.5, "slope_cm-1_per_GPa": 0.9, "kinetic_energy_and_motion": "Ba 87%"}, {"frequency_cm-1": 89, "symmetry": "B1u", "allowed_in": "infrared", "gruneisen_parameter": -0.1, "slope_cm-1_per_GPa": -0.2, "kinetic_energy_and_motion": "Pd 88%"}, {"frequency_cm-1": 96, "symmetry": "B2u", "allowed_in": "infrared", "gruneisen_parameter": 1.2, "slope_cm-1_per_GPa": 2.4, "kinetic_energy_and_motion": "Pd 50%, Ba 47%"}, {"frequency_cm-1": 119, "symmetry": "Au", "allowed_in": "neither Raman nor infrared", "gruneisen_parameter": 0.1, "slope_cm-1_per_GPa": 0.3, "kinetic_energy_and_motion": "Pd 60%, S 40%"}, {"frequency_cm-1": 180, "symmetry": "B1g", "allowed_in": "Raman", "gruneisen_parameter": 1.93, "slope_cm-1_per_GPa": 7.2, "kinetic_energy_and_motion": "S 89%"}, {"frequency_cm-1": 186, "symmetry": "B2u", "allowed_in": "infrared", "gruneisen_parameter": 1.38, "slope_cm-1_per_GPa": 5.3, "kinetic_energy_and_motion": "Pd 60%, S 38%"}, {"frequency_cm-1": 208, "symmetry": "B3u", "allowed_in": "infrared", "gruneisen_parameter": 1.55, "slope_cm-1_per_GPa": 6.6, "kinetic_energy_and_motion": "S 88%"}, {"frequency_cm-1": 219, "symmetry": "B2g", "allowed_in": "Raman", "gruneisen_parameter": 0.68, "slope_cm-1_per_GPa": 3.1, "kinetic_energy_and_motion": "S 100%; stretches Pd–S"}, {"frequency_cm-1": 226, "symmetry": "Ag", "allowed_in": "Raman", "gruneisen_parameter": 1.56, "slope_cm-1_per_GPa": 7.3, "kinetic_energy_and_motion": "S 87%"}, {"frequency_cm-1": 239, "symmetry": "Au", "allowed_in": "neither Raman nor infrared", "gruneisen_parameter": 0.65, "slope_cm-1_per_GPa": 3.2, "kinetic_energy_and_motion": "S 60%, Pd 40%; stretches Pd–S"}, {"frequency_cm-1": 247, "symmetry": "B2u", "allowed_in": "infrared", "gruneisen_parameter": 1.11, "slope_cm-1_per_GPa": 5.7, "kinetic_energy_and_motion": "S 86%"}, {"frequency_cm-1": 262, "symmetry": "B1u", "allowed_in": "infrared", "gruneisen_parameter": 0.55, "slope_cm-1_per_GPa": 3.0, "kinetic_energy_and_motion": "S 58%, Pd 42%; stretches Pd–S"}, {"frequency_cm-1": 267, "symmetry": "B1g", "allowed_in": "Raman", "gruneisen_parameter": 0.45, "slope_cm-1_per_GPa": 2.5, "kinetic_energy_and_motion": "S 100%; stretches Pd–S"}, {"frequency_cm-1": 267, "symmetry": "B3g", "allowed_in": "Raman", "gruneisen_parameter": 0.56, "slope_cm-1_per_GPa": 3.0, "kinetic_energy_and_motion": "S 100%; stretches Pd–S"}, {"frequency_cm-1": 273, "symmetry": "B3u", "allowed_in": "infrared", "gruneisen_parameter": 0.77, "slope_cm-1_per_GPa": 4.3, "kinetic_energy_and_motion": "S 67%, Pd 33%; stretches Pd–S"}, {"frequency_cm-1": 328, "symmetry": "B2u", "allowed_in": "infrared", "gruneisen_parameter": 1.02, "slope_cm-1_per_GPa": 6.9, "kinetic_energy_and_motion": "S 51%, Pd 49%; stretches Pd–S"}, {"frequency_cm-1": 341, "symmetry": "Ag", "allowed_in": "Raman", "gruneisen_parameter": 0.67, "slope_cm-1_per_GPa": 4.7, "kinetic_energy_and_motion": "S 100%; stretches Pd–S"}], "bulk_modulus_GPa": 49, "percent_change_of_axes_for_1_percent_of_volume": {"a": 0.35, "b": 0.28, "c": 0.38}}, "structure": {"cell": {"a": 6.782, "b": 10.663, "c": 5.6}, "sites": [["Ba", "4c", 0, 0.3496, 0.25], ["Pd", "4a", 0, 0, 0], ["S", "8g", 0.2374, 0.0965, 0.25]], "relaxed_in": "r²SCAN+rVV10", "starting_structure": "a calculated one from the Materials Project"}, "ground_state": {"method": "r²SCAN+rVV10", "program": "dft", "energy_above_hull_meV_per_atom": 15, "magnetic_order": "none"}, "notes_on_the_results": {"notes": ["A separate calculation of its harmonic spectrum, by frozen waves, found no imaginary mode at its own wavevectors.", "The remaining notes are on the crystal's structure and ground state.", "In r²SCAN+rVV10, a gap as narrow as this crystal's is often half the real one, or less."]}, "run_times": {"this_property": ["r²SCAN+rVV10 relaxation in a fixed cell, 6 runs (8 atoms, 192 k-points): from 7 s (2 steps) to 10 s (4 steps) on 16 vCPUs, summing to 51 s.", "r²SCAN+rVV10 finite-difference Γ-point phonons with their ground state, 4 runs (8 atoms): from 39 s (192 k-points) to 3.0 min (768 k-points) on 16 vCPUs, summing to 6.6 min.", "Together these used 2.0 vCPU-hours."]}}